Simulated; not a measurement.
{"material": "amorphous C₄₂Si₂₅N₁₇H₁₆ at 2.032 g/cm³", "family": "covalent amorphous films", "design": {"base": "C", "second": "H", "second_percent": 16, "third": "Si", "third_percent": 25, "fourth": "N", "fourth_percent": 17, "packing": 73}, "nominal_atomic_percent": {"C": 42.0, "H": 16.0, "N": 17.0, "Si": 25.0}, "method": "One cell of this glass, which learned potentials quenched from the melt and DFT then relaxed. One cell's values scatter about the glass's. Springs hindered gas molecules from forming while it was hot, and where there is Si they also hinder any O from bonding to C or H. The density is an input. So fast a quench leaves far more dangling bonds than a real film has, and the composition may really crystallise or unmix. VASP then calculated the cells in r²SCAN+rVV10 at one k-point, without spin. A cell counts as relaxed if no force is over 0.15 eV/Å. A learned potential proposes how the ions follow a strain or a field, and directions in which it slides are pinned. That can leave one cell's modulus a fifth too high. The moduli are Voigt's averages, an upper bound. Neighbours are counted within 0.4 Å of the sum of their covalent radii but not across four-membered rings, and their means are over the atoms other than hydrogen. The mean bond length averages each kind of bond's median, and leaves out bonds to hydrogen. The formation energy is from the elements' crystals and molecules, whose runs had their own cutoff and k-meshes, with no correction. The electrons' responses are plain r²SCAN's. The spectrum is of independent electrons on a finer mesh, with the empty bands raised by HSE06's shift. The index is at 633 nm, from ε∞ in a finite field, with that spectrum's dispersion. A defect's absorption can pull a cell's index below √ε∞.", "check_against_measurements": {"summary": "Against measurements on deposited films, at their measured densities, this method's mean error, and its root-mean-square error in a change, were: Young's modulus 15% high and 31% (9 cases, and 4 with no value); index 31% high and 76% (10 cases, and 7 with no value); dielectric constant κ 4% low and 23% (13 cases, and 1 with no value). Over amorphous materials of all sorts, they were 1% high and 2% for 50 bond lengths, and 1% high and 13% for 53 coordination numbers. The index did no better than predicting no change. No formation energy or thermal conductivity was compared.", "properties": {"Young's modulus": {"bar": "missed, with an error in a change of 31%, against a bar of 22% and 143% for predicting no change", "least_change_taken_as_resolved": "37%"}, "dielectric constant κ": {"bar": "missed, with an error in a change of 23%, against a bar of 15% and 40% for predicting no change", "least_change_taken_as_resolved": "27%"}, "mean bond length": {"bar": "missed, with an error in a change of 2.7% among films, against a bar of 2% and 22% for predicting no change", "least_change_taken_as_resolved": "4%"}, "mean coordination number": {"bar": "missed, with an error in a change of 13% (15% among films), against a bar of 10% and 69% for predicting no change", "least_change_taken_as_resolved": "17%"}}, "failed": {"refractive index": "an error in a change of 76%, against a bar of 3.5% and 18% for predicting no change"}}, "atoms_in_the_cell": {"C": 48, "H": 19, "N": 19, "Si": 28}, "density_g_per_cm3": 2.032, "youngs_modulus_gpa": 115.378, "mean_coordination": 3.337, "mean_bond_length_angstrom": 1.71, "formation_energy_ev_per_atom": -0.008, "pressure_gpa": -2.397, "bulk_modulus_gpa": 71.198, "shear_modulus_gpa": 46.905, "hse06_gap_between_levels_at_gamma_ev": 0.186, "failures": ["It gave no response to a field. Its gap in r²SCAN is under 0.25 eV, which is too narrow for a finite field."], "structure_from_the_learned_potential": {"cubic_cell_side_angstrom": 11.044, "positions_angstrom": {"C": [[0.799, 5.593, 4.628], [5.465, 0.557, 9.664], [5.562, 9.899, 6.574], [3.354, 2.166, 5.854], [5.747, 10.466, 10.213], [9.336, 2.494, 9.743], [6.924, 3.879, 5.637], [0.577, 4.03, 6.5], [10.878, 8.126, 1.669], [6.726, 9.869, 5.891], [6.166, 6.225, 8.46], [7.239, 8.65, 5.417], [0.657, 4.042, 5.029], [0.903, 3.115, 7.496], [10.394, 10.927, 8.854], [0.089, 6.336, 5.791], [9.911, 9.895, 4.487], [6.231, 4.839, 6.518], [0.299, 8.599, 2.871], [0.533, 5.684, 8.283], [4.815, 5.337, 6.368], [10.426, 9.456, 6.806], [9.06, 0.267, 8.837], [5.977, 0.351, 2.032], [6.929, 5.454, 7.589], [0.365, 5.447, 6.966], [3.996, 5.776, 2.059], [0.755, 7.477, 10.464], [2.861, 5.087, 2.57], [7.582, 7.542, 5.036], [3.946, 4.68, 5.288], [10.788, 8.897, 4.165], [4.741, 0.757, 2.35], [10.981, 9.958, 8.029], [9.764, 10.237, 5.888], [6.458, 7.095, 9.558], [2.581, 3.509, 2.434], [10.052, 3.506, 10.077], [0.895, 7.871, 0.698], [10.67, 3.524, 3.928], [8.533, 1.482, 9.372], [3.651, 3.339, 5.582], [1.91, 4.461, 10.346], [5.626, 8.198, 9.705], [8.815, 3.231, 1.713], [4.759, 8.665, 6.774], [7.807, 4.407, 4.511], [5.839, 9.247, 10.703]], "H": [[5.459, 7.862, 6.537], [7.475, 3.154, 6.249], [7.779, 3.085, 1.407], [5.168, 10.859, 6.891], [1.386, 8.732, 2.884], [7.245, 10.787, 5.646], [8.011, 5.341, 7.662], [6.45, 2.258, 7.828], [10.786, 7.492, 10.07], [3.139, 0.194, 11.015], [4.612, 4.614, 4.398], [8.359, 10.674, 8.299], [0.001, 0.44, 9.526], [9.363, 0.168, 6.148], [9.319, 2.287, 1.461], [4.923, 6.373, 6.035], [9.458, 10.532, 3.733], [10.041, 6.252, 5.624], [1.901, 7.897, 1.122]], "N": [[0.074, 4.959, 1.513], [2.877, 1.799, 9.014], [6.212, 6.27, 3.058], [7.62, 7.812, 1.191], [4.494, 4.22, 9.159], [5.554, 3.438, 2.686], [4.365, 2.948, 0.247], [9.225, 6.258, 3.03], [9.019, 6.019, 0.244], [3.3, 6.857, 8.717], [1.926, 8.6, 6.428], [5.1, 8.843, 2.552], [3.108, 9.849, 8.808], [3.406, 10.145, 4.555], [6.96, 10.707, 1.808], [3.493, 7.33, 4.329], [6.384, 5.042, 0.402], [1.591, 1.154, 3.921], [1.983, 0.267, 6.756]], "Si": [[6.596, 2.869, 4.032], [5.678, 3.803, 10.405], [4.702, 7.18, 3.042], [2.512, 0.566, 5.133], [4.221, 2.594, 1.936], [6.688, 1.962, 9.262], [2.61, 5.789, 4.298], [1.321, 2.763, 3.696], [3.288, 3.292, 9.939], [0.334, 8.205, 5.817], [7.372, 6.46, 0.004], [4.455, 5.639, 8.21], [5.631, 5.027, 1.976], [3.592, 0.312, 9.618], [1.642, 4.502, 1.114], [4.261, 10.224, 3.122], [10.67, 5.268, 3.172], [6.482, 9.062, 1.362], [4.13, 8.424, 8.549], [9.233, 7.202, 1.557], [1.77, 6.372, 9.415], [2.17, 1.841, 7.422], [3.366, 8.617, 5.501], [8.913, 3.259, 3.599], [1.764, 9.869, 7.65], [0.552, 4.039, 9.094], [9.698, 4.479, 0.614], [7.715, 6.125, 3.927]]}}, "structure_relaxed_by_dft": {"cubic_cell_side_angstrom": 11.044, "positions_angstrom": {"C": [[0.796, 5.597, 4.604], [5.495, 0.591, 9.644], [5.566, 9.908, 6.591], [3.389, 2.149, 5.91], [5.809, 10.5, 10.189], [9.286, 2.532, 9.722], [6.951, 3.848, 5.661], [0.573, 4.037, 6.481], [10.88, 8.13, 1.682], [6.745, 9.89, 5.925], [6.163, 6.236, 8.443], [7.263, 8.671, 5.445], [0.687, 4.032, 5.006], [0.909, 3.141, 7.478], [10.374, 10.921, 8.864], [0.094, 6.34, 5.764], [9.921, 9.862, 4.494], [6.239, 4.823, 6.52], [0.335, 8.524, 2.912], [0.508, 5.733, 8.25], [4.811, 5.338, 6.332], [10.43, 9.456, 6.817], [9.033, 0.236, 8.886], [5.985, 0.359, 2.052], [6.919, 5.388, 7.606], [0.341, 5.463, 6.938], [4.016, 5.834, 2.006], [0.763, 7.521, 10.464], [2.789, 5.161, 2.459], [7.596, 7.556, 5.062], [3.927, 4.663, 5.267], [10.842, 8.875, 4.18], [4.763, 0.804, 2.401], [10.954, 9.909, 8.063], [9.741, 10.212, 5.871], [6.475, 7.11, 9.524], [2.568, 3.468, 2.395], [10.039, 3.54, 10.059], [0.893, 7.845, 0.721], [10.672, 3.489, 3.911], [8.514, 1.52, 9.319], [3.628, 3.332, 5.595], [1.884, 4.505, 10.321], [5.63, 8.208, 9.693], [8.819, 3.204, 1.709], [4.767, 8.677, 6.779], [7.818, 4.424, 4.538], [5.843, 9.274, 10.677]], "H": [[5.457, 7.853, 6.573], [7.504, 3.143, 6.295], [7.793, 3.015, 1.382], [5.176, 10.868, 6.928], [1.436, 8.517, 2.932], [7.28, 10.814, 5.734], [7.99, 5.203, 7.731], [6.357, 2.244, 7.72], [10.805, 7.586, 10.035], [3.188, 0.179, 0.02], [4.568, 4.536, 4.364], [8.315, 10.606, 8.419], [0.005, 0.469, 9.492], [9.284, 0.123, 6.124], [9.37, 2.275, 1.479], [4.924, 6.363, 5.971], [9.461, 10.475, 3.717], [10.036, 6.281, 5.612], [1.896, 7.803, 1.165]], "N": [[0.042, 4.942, 1.517], [2.853, 1.806, 9.042], [6.248, 6.3, 3.042], [7.621, 7.838, 1.158], [4.479, 4.228, 9.149], [5.545, 3.478, 2.694], [4.379, 2.966, 0.238], [9.207, 6.257, 3.024], [9.016, 6.013, 0.255], [3.285, 6.857, 8.695], [1.947, 8.601, 6.447], [5.121, 8.863, 2.577], [3.111, 9.861, 8.82], [3.411, 10.151, 4.587], [6.961, 10.707, 1.843], [3.501, 7.329, 4.327], [6.402, 5.031, 0.379], [1.604, 1.151, 3.943], [1.968, 0.267, 6.786]], "Si": [[6.599, 2.934, 4.011], [5.679, 3.808, 10.381], [4.711, 7.187, 3.016], [2.506, 0.548, 5.161], [4.207, 2.617, 1.938], [6.675, 1.992, 9.148], [2.62, 5.779, 4.232], [1.33, 2.762, 3.676], [3.262, 3.317, 9.954], [0.368, 8.202, 5.827], [7.38, 6.466, 11.024], [4.445, 5.643, 8.185], [5.631, 5.07, 1.963], [3.609, 0.323, 9.653], [1.638, 4.546, 1.124], [4.313, 10.263, 3.177], [10.646, 5.26, 3.168], [6.458, 9.071, 1.351], [4.127, 8.431, 8.555], [9.227, 7.212, 1.553], [1.755, 6.398, 9.415], [2.166, 1.841, 7.445], [3.38, 8.609, 5.507], [8.882, 3.267, 3.603], [1.749, 9.857, 7.676], [0.509, 4.081, 9.08], [9.687, 4.454, 0.615], [7.717, 6.136, 3.943]]}}, "run_times": ["melt and quenches on learned NEPs in LAMMPS, and an anneal on PET-MAD-S 1.6, 6 runs (111 to 115 atoms): 4,076 to 6,264 s each on 4 vCPUs (AMD EPYC).", "r²SCAN+rVV10 relaxation in VASP, 5 runs (111 to 115 atoms): 463 to 4,294 s each on 16 vCPUs (AMD EPYC, Intel Xeon).", "r²SCAN response to a field in VASP (115 atoms): 2,177 s on 16 vCPUs (AMD EPYC).", "r²SCAN response to a field in VASP (again, by damped steps, as the Born charges had missed their sum rule) (115 atoms): 7,259 s on 16 vCPUs (AMD EPYC).", "r²SCAN+rVV10 force constants in VASP (115 atoms): 1,014 s on 16 vCPUs (AMD EPYC).", "r²SCAN+rVV10 elastic constants in VASP, 5 runs (111 to 115 atoms): 830 to 2,293 s each on 16 vCPUs (AMD EPYC, Intel Xeon).", "HSE06 levels in VASP, 3 runs (111 to 115 atoms): 82 to 1,108 s each on 16 vCPUs (AMD EPYC, Intel Xeon).", "r²SCAN optical spectrum in VASP, 3 runs (111 to 115 atoms): 436 to 641 s each on 16 vCPUs (AMD EPYC).", "r²SCAN response to a field in VASP, with no result, 2 runs: 90 to 114 s each on 16 vCPUs (AMD EPYC)."]}